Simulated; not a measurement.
{"formula": "HfV2", "space_group": "Fd-3m", "property": "sound speeds, the Debye temperature, and rough estimates of the thermal conductivity", "method": {"name": "Christoffel's equation for sound, starting from the crystal as relaxed in LDA", "program": "dft", "run_in": "LDA", "by_quantity": ["Debye temperature, longitudinal speed of sound, transverse speed of sound: LDA, from the elastic constants"], "in_general": "The elastic constants, from strained cells in the ground state's own method, give the speeds and the Debye temperature. Cahill's model gives the conductivity of a glass, and Slack's formula a rough one for the crystal, with no scattering calculated and the anharmonicity guessed from Poisson's ratio. In our test on 51 measured crystals, with r²SCAN's elastic constants, Slack's was typically off by a factor of 2.6, either way. The ground state's own program gives the stresses. Our own scripts fit the elastic constants to them, and apply the published formulas."}, "structure": {"origin_choice": 2, "cell": {"a": 7.133}, "sites": [["Hf", "8a", 0.125, 0.125, 0.125], ["V", "16d", 0.5, 0.5, 0.5]], "relaxed_in": "LDA", "starting_structure": "a measured one from the Crystallography Open Database"}, "values": {"longitudinal_sound_speed_of_a_polycrystal_in_km/s": 4.2, "shear_sound_speed_of_a_polycrystal_in_km/s": 0.96, "Debye_mean_of_the_sound_speeds_in_km/s": 1.09, "highest_sound_speed_in_any_direction_in_km/s": 4.27, "lowest_sound_speed_in_any_direction_in_km/s": 0.84, "acoustic_impedance_of_a_polycrystal_in_MRayl": 43.1, "Debye_temperature_from_the_elastic_constants_in_K": 131, "least_lattice_thermal_conductivity_at_300_K_by_Cahill's_model_in_W/(m_K)": 0.51, "lattice_thermal_conductivity_at_300_K_by_Slack's_formula_in_W/(m_K)": null}, "notes_on_the_results": {"notes": ["Sound, from the elastic constants by the DFT code's LDA: in a polycrystal 4.20 km/s lengthwise and 0.96 in shear, from a bulk modulus of 169 GPa, a shear modulus of 9.4 GPa and a density of 10.26 g/cm³. Its acoustic impedance is 43.1 MRayl.", "The three waves' speeds in km/s are 4.27, 0.84 and 0.84 along a. Over all directions they range from 0.84 to 4.27.", "Debye temperature: 131 K, from a mean speed of 1.09 km/s, which is over the single crystal's directions and weights the slowest waves most.", "Cahill's model gives 0.51 W/(m K) at 300 K for the conductivity that its lattice would have as a glass, which is roughly the least that it could have.", "In LDA it is a metal, whose electrons carry and scatter heat, so Slack's estimate is left out."]}, "run_times": {"this_calculation": ["LDA relaxation in a fixed cell for the elastic constants, 2 runs (6 atoms, 14×14×14 k-mesh, 3 steps): 24 to 25 s each on 16 vCPUs (AMD EPYC)."]}}